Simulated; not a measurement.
{"formula": "SrAuZn2Al", "space_group": "Imm2", "property": "Mössbauer parameters", "of": {"nucleus": "197Au"}, "method": {"name": "r²SCAN", "program": "dft", "known_error": "Those of linear gold(I) were 11 to 38% too small, and those of square-planar gold(III) up to 1.9 mm/s off, most of all where the measured one is near zero."}, "notes": ["Spin–orbit coupling is left out, which can move the gradients at and beside Au. In our tests it moved some heavy elements' by next to nothing, and Bi's in Bi₂Se₃ by over half.", "The line was fitted to shifts from −1.47 to +2.45 mm/s, so one outside that range may be further off."], "structure": {"cell": {"a": 4.308, "b": 4.355, "c": 11.076}, "sites": [["Sr", "2a", 0, 0, 0], ["Au", "2a", 0, 0, 0.3805], ["Zn", "2a", 0, 0, 0.6193], ["Zn", "2b", 0, 0.5, 0.244], ["Al", "2b", 0, 0.5, 0.7503]], "relaxed_in": "r²SCAN", "starting_structure": "a calculated one from the Alexandria database"}, "values": {"sites": {"Au": {"isomer_shift_mm_per_s": null, "quadrupole_splitting_mm_per_s": 0.93, "Vzz_1e21_V_per_m2": 8.67, "asymmetry": 0.23, "Vzz_axis": "along b"}}}, "ground_state": {"method": "r²SCAN", "program": "dft", "energy_above_hull_meV_per_atom": 31, "magnetic_order": "none"}, "notes_on_the_results": {"notes": ["The parameters are for atoms at rest. Velocities are for the γ ray of 77.3 keV. The splitting has the sign of eQVzz, for the ground level's tabulated quadrupole moment Q of +547 mb (Stone, IAEA, INDC(NDS)-0833, 2021).", "At Au the isomer shift comes out as +5.40 mm/s.", "By Löwdin's projections in the DFT code, Au's d orbitals hold 9.67 electrons, and dxy + dx²−y² − (dxz + dyz)/2 − dz² is −0.03, with z along the axis of Vzz. These counts move charge from anions to cations, so they compare only between sites with like neighbours, and to about 0.03 electron. A positive imbalance makes Vzz more positive, but uneven p orbitals, which aren't counted, often outweigh it.", "The isomer shift is against a source in Pt, from the density at the nucleus by a straight line that is fitted to the measured shifts of 12 sites. It misses those by nearly a fifth of their range, so the shift isn't given as a value."]}, "run_times": {"this_property": ["r²SCAN single point with electric field gradients (5 atoms, 3,840 k-points): 35 s on 4 vCPUs (Intel Xeon).", "r²SCAN single point with electric field gradients on a coarser k-mesh as a check (5 atoms, 1,920 k-points): 37 s on 4 vCPUs (Intel Xeon).", "r²SCAN single point (5 atoms, 864 k-points): 35 s on 4 vCPUs (AMD EPYC).", "Together these used 7.1 vCPU-minutes."]}}